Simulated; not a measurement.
{"formula": "C7H8N2OS", "space_group": "P2_1/c", "property": "Bader charges", "method": {"name": "r²SCAN+rVV10, with Bader's analysis of the density", "program": "our DFT code", "known_error": "In our tests on over 100 crystals, our DFT code's and VASP's mean charges of an element differed by 0.01 e in the median, and by about 0.3 e at most, in perchlorates, where our DFT code's match a calculation with all the electrons."}, "notes": ["Sites are numbered by element in the order of the structure's list, and are given only where an element's atoms differ by 0.05 e or more.", "A Bader charge is not an oxidation state: in a salt it's usually smaller, and in an alloy it also counts how the atoms share the space.", "Our own script averages the atoms' charges, and gives any maximum of the density on a bond between two like atoms of a non-metal or metalloid to those atoms.", "The remaining notes are on the crystal's structure and ground state.", "In a crystal of molecules, the gap in r²SCAN+rVV10 was typically 35 to 45% narrower than by G₀W₀ in our tests."], "structure": {"cell": {"a": 3.876, "b": 13.7, "c": 14.224, "beta": 99.96}, "sites": [["C", "4e", 0.0501, 0.0647, 0.2223], ["C", "4e", 0.1366, 0.5287, 0.6783], ["C", "4e", 0.1609, 0.6948, 0.6793], ["C", "4e", 0.2792, 0.5286, 0.594], ["C", "4e", 0.2983, 0.6939, 0.5952], ["C", "4e", 0.3662, 0.1016, 0.579], ["C", "4e", 0.3856, 0.7131, 0.0509], ["H", "4e", 0.0739, 0.6155, 0.3327], ["H", "4e", 0.1193, 0.5522, 0.2253], ["H", "4e", 0.115, 0.7366, 0.2132], ["H", "4e", 0.1863, 0.0737, 0.5175], ["H", "4e", 0.243, 0.1012, 0.6423], ["H", "4e", 0.2893, 0.0996, 0.2597], ["H", "4e", 0.3301, 0.0397, 0.0602], ["H", "4e", 0.3957, 0.558, 0.9089], ["O", "4e", 0.3596, 0.6341, 0.0884], ["N", "4e", 0.0769, 0.6128, 0.7204], ["N", "4e", 0.3563, 0.6103, 0.5524], ["S", "4e", 0.4639, 0.2274, 0.5586]], "relaxed_in": "r²SCAN+rVV10", "starting_structure": "a measured one from the Crystallography Open Database"}, "values": {"mean_charges_e": {"C": 0.43, "H": 0.08, "O": -1.19, "N": -1.27, "S": 0.1}, "charges_of_unlike_sites_e": {"C1": -0.05, "C2": 0.57, "C3": 0.58, "C4": 0.57, "C5": 0.56, "C6": -0.15, "C7": 0.91, "H1": 0.05, "H2": 0.06, "H3": 0.09, "H4": 0.08, "H5": 0.09, "H6": 0.07, "H7": 0.11, "H8": 0.08}, "mean_basin_volumes_Å3": {"C": 8.8, "H": 6.2, "O": 17.4, "N": 15.1, "S": 25.9}}, "ground_state": {"method": "r²SCAN+rVV10", "program": "our DFT code", "energy_above_hull_meV_per_atom": 225, "magnetic_order": "none"}, "notes_on_the_results": {"notes": ["The remaining notes are on the crystal's structure and ground state.", "Its volume ends 5% smaller than in the measured structure from which it began. The calculation leaves out thermal and zero-point expansion."]}, "run_times": {"this_property": ["Our DFT code, r²SCAN+rVV10 single point with Bader charges (76 atoms, 56 k-points): 25 s on 16 vCPUs (AMD EPYC)."]}}